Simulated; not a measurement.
{"what": "Modifying a surface, as before an etch: OH replaced by F, on hydroxylated α-Al₂O₃(0001), with 15.3 bridging OH per nm²", "coverage": "1 exchange in the cell, which is 0.7 per nm², or 1/7 for each (1×1) cell of the unreconstructed face", "series": "The coverage changes, through 1, 7, 14 and 21 in the cell.", "method": "Plane-wave PAW DFT in our DFT code, with a smooth cutoff centred on 570 eV, a Γ-centred 2×2 mesh, a dipole correction, and Gaussian smearing of 0.02 eV, extrapolated to zero. Slabs and gases were relaxed in r²SCAN+rVV10. RPBE, rev-vdW-DF2 and HSE06 are single points on the r²SCAN+rVV10 structures and lattice, and of those only rev-vdW-DF2 has dispersion. The cell keeps the untreated lattice, so a modified layer can be strained. Energies have no zero-point, thermal or spin–orbit terms, and none is a barrier. Each slab's energy had a search for lower electronic states, spin-polarised ones included (a lighter one in HSE06). Each gas is the lowest of a few shapes, in each functional's own lowest spin, which needn't be the measured ground state.", "starting_surface": "Al₄₉H₂₁O₈₄, over 137.0 Å². The slab was cut from the bulk crystal, with 4 Al–O₃–Al layers, of which the lowest is held. Each outer Al was replaced by three H. Its back is bare and relaxed.", "search": "Basin hopping with short anneals, on the learned potentials PET-MAD-XS and PET-MAD-S (1.6), which have no spin, tried 4,679 structures, with the added atoms on the surface, in its bonds and beneath it. The lowest structures with other added elements were also tried here, first on a learned potential. The surface's own atoms could move, but none was added or lost beyond the exchange, which fixes only the net composition. A structure didn't count if a molecule had come off (but for a hydride that hydrogen bonds hold), if two like added atoms had bonded, if one lay among the held atoms, or if it stood over 6 Å above the starting top. DFT calculated 14 of them and relaxed 12, with PET-MAD-S choosing the optimiser's steps. The lowest in this cell needn't be the real surface's form, nor one that it can reach.", "known_errors": "This surface's values haven't been checked against measurements. On elemental metals, r²SCAN+rVV10 overbound 14 measured adatoms by a mean 12% of their bonds (0.41 eV), and RPBE erred by 5%. Against nine measured enthalpies of reactions among main-group gases, the bare electronic energies were off by a mean 2% (0.16 eV) in r²SCAN+rVV10, 8% in RPBE, 5% in rev-vdW-DF2 and 2% in HSE06. Against four of tungsten's fluorides, which also lack spin–orbit coupling, r²SCAN+rVV10 overbound by a mean 7% (0.9 eV). Removal energies haven't been checked against measurements, and aren't etch rates. They can jump by several eV between coverages, with how well the hole heals. Of about 1,600 whose remaining atoms another calculation also reached, a fifth were over 10% lower with the rest in its lowest known form. RPBE's removal energies can be far below the others'. In one test each on Si, TiN and HfO₂, relaxing the slabs in RPBE at its own volume raised them by 1, 5 and 19% (up to 0.65 eV), which closed under a fifth of that difference. A second search, twice as hard and from another seed, ended over 0.05 eV a cell above or below the first in 3 of 78 plain overlayers, and in 33 of 76 rebuilt layers. Those 33 differed by a median 3% of the mean reaction energy (0.04 eV), and four by over 10%. On the same structures and one k-point, VASP differed from our DFT code by a mean 0.7% in both 173 reaction energies (0.01 eV) and 100 removal energies (0.03 eV).", "lowest_structure_in_r²SCAN+rVV10": "The added atoms lie on the surface, and break none of its back bonds.", "reaction_energies_eV (negative is downhill)": [{"reaction": "OH(surface) + HF(g) → F(surface) + H₂O(g)", "mean_from_the_starting_surface": {"r²SCAN+rVV10": -0.73, "RPBE": -0.82, "rev-vdW-DF2": -0.69, "HSE06": -0.76}, "methods_on_its_sign": "they agree"}, {"reaction": "OH(surface) + 1/2 F₂(g) → F(surface) + 1/2 O₂(g) + 1/2 H₂(g)", "mean_from_the_starting_surface": {"r²SCAN+rVV10": -1.06, "RPBE": -1.16, "rev-vdW-DF2": -0.98, "HSE06": -1.05}, "methods_on_its_sign": "they agree"}], "the_modified_layer": {"about": "All in r²SCAN+rVV10, as means over each group. For the surface's own atoms, two numbers are the values before and after the modification. Bonds are judged by distance. A back bond joins two of the starting surface's atoms, other than H and terminal groups, and counts as broken once it's 25% longer or another atom has gone into it. ICOHP (more negative for a stronger covalent bond, and not a bond energy) and the bond order ICOBI come from our DFT code's own, still provisional projection, and compare only between bonds of the same elements. Bader's charges are left out where their basins are in doubt. Löwdin's depend on the projection, and show only trends.", "added_atoms": [{"atoms": "1 F, bonded to 2 Al", "height_over_those_Å": 1.0, "Bader_charge_e": -0.91, "Löwdin_charge_e": -0.48, "F–Al": {"length_Å": 1.848, "range_Å": [1.78, 1.91], "ICOHP_eV": -4.87, "ICOBI": 0.34}}], "lowest_and_highest_added_atom_over_the_starting_top_Å": [-0.93, -0.93], "mean_distance_to_the_nearest_like_added_atom_Å": {"F": 12.58}, "the_surface's_atoms": [{"atoms": "2 Al, bonded to 1 F of the added atoms", "rise_Å": -0.02, "Bader_charge_e": [2.6, 2.6], "change_of_Löwdin_charge_e": 0.03, "back_bonds_an_atom": {"before": 6.0, "kept": 5.0, "lost_in_the_exchange": 1.0}, "kept_back_bonds": {"to": "O", "length_Å": [1.896, 1.884], "ICOHP_eV": [-4.79, -4.88], "ICOBI": [0.399, 0.406]}}], "broken_back_bonds_in_the_cell": 0}, "levels_eV": {"about": "The edges are the highest filled and lowest empty levels on the mesh, from the vacuum over the top face. The whole slab's are often states of its untreated back, so the upper half's take only levels with a third or more of their weight above about the starting slab's middle, and can jump by 1 eV or more as a level crosses that share. They are a thin slab's, which may be surface states, and aren't the bulk's ionisation energy or electron affinity.", "edges": {"r²SCAN+rVV10": {"before": {"whole_slab": [-5.57, -0.57], "upper_half": [-5.71, -0.57]}, "after": {"whole_slab": [-5.71, -0.58], "upper_half": [-5.86, -0.58]}}, "HSE06": {"before": {"whole_slab": [-6.32, -0.63], "upper_half": [-6.5, -0.63]}, "after": {"whole_slab": [-6.47, -0.64], "upper_half": [-6.65, -0.64]}}}, "rise_of_the_vacuum_level_over_the_held_atoms'_potential": {"r²SCAN+rVV10": 0.14, "RPBE": 0.14, "rev-vdW-DF2": 0.14, "HSE06": 0.15}}, "other_structures": {"others_that_r²SCAN+rVV10_relaxed_to_within_0.01_to_0.2_eV_a_cell": 8}, "structure": {"about": "Relaxed in r²SCAN+rVV10, in Cartesian Å, and without its 70 deepest atoms.", "cell": [[12.576, 0.0, 0.0], [-6.288, 10.891, 0.0], [0.0, 0.0, 27.0]], "added": ["F 8.71 5.81 8.54"], "others": ["H 6.59 7.77 9.48", "H 2.91 4.66 9.48", "H 2.03 9.34 9.48", "H -2.47 10.88 9.47", "H -0.66 1.56 9.47", "H 7.43 3.13 9.47", "H -1.73 6.19 9.46", "H -0.22 9.35 9.44", "H 4.30 7.81 9.44", "H 5.18 3.16 9.44", "H 0.67 4.73 9.44", "H 9.68 1.57 9.44", "H 1.59 0.05 9.44", "H 5.19 5.45 8.67", "H 0.67 7.01 8.66", "H -3.84 8.49 8.66", "H 6.05 0.76 8.65", "H 1.57 2.32 8.65", "H 4.26 10.10 8.65", "H 9.62 3.80 8.64", "O 1.57 6.65 8.63", "O 2.48 1.98 8.63", "O 6.10 5.09 8.63", "O 6.96 0.42 8.63", "O 5.17 9.75 8.63", "O 10.54 3.52 8.62", "O 0.63 4.24 8.62", "O -4.75 10.46 8.61", "O 5.14 2.69 8.61", "O 4.24 7.34 8.61", "O 9.62 1.11 8.60", "O -0.26 8.89 8.60", "O -2.92 8.18 8.60", "O -1.33 6.18 8.59", "O 3.22 4.66 8.57", "O -2.16 10.88 8.57", "O 2.33 9.32 8.57", "O 7.74 3.11 8.57", "O -0.36 1.54 8.57", "O 6.84 7.76 8.56", "Al -0.92 4.64 7.73", "Al 2.69 7.75 7.73", "Al 3.59 3.09 7.72", "Al 6.29 10.86 7.72", "Al -1.81 9.30 7.72", "Al 8.08 1.53 7.72", "Al 7.19 6.20 7.71", "Al 1.79 5.19 7.39", "Al 5.39 8.30 7.39", "Al 2.70 0.52 7.39", "Al 0.90 9.85 7.39", "Al 6.29 3.64 7.38", "Al 10.78 2.07 7.38", "Al -2.68 6.75 7.37", "O 0.20 5.63 6.47", "O 2.98 6.33 6.47", "O 3.88 1.67 6.47", "O 2.20 3.59 6.47", "O -0.62 3.22 6.47", "O 6.70 2.04 6.47", "O 6.57 9.45 6.47", "O 8.37 0.11 6.47", "O 4.70 4.07 6.47", "O 3.80 8.73 6.47", "O 1.31 8.26 6.47", "O 5.80 6.71 6.46", "O 11.19 0.48 6.46", "O -0.69 10.29 6.46", "O 1.11 0.96 6.46", "O 9.19 2.51 6.46", "O -3.18 9.82 6.46", "O -2.29 5.15 6.46", "O -1.51 7.89 6.46", "O 8.30 7.17 6.46", "O 7.46 4.78 6.46", "Al 0.90 2.59 5.61", "Al 4.49 5.70 5.61", "Al 5.39 1.04 5.61", "Al 3.60 10.37 5.61", "Al -4.49 8.82 5.61", "Al 0.01 7.26 5.61", "Al 8.98 4.14 5.61"]}, "run_times": ["r²SCAN+rVV10 relaxation of the starting surface in our DFT code, with other functionals' single points (154 atoms): 401 s on 16 vCPUs (AMD EPYC).", "r²SCAN+rVV10 relaxations of a gas in our DFT code, with other functionals' single points, 5 runs (2 to 3 atoms): 29 to 1,851 s each on 8 vCPUs (AMD EPYC).", "r²SCAN+rVV10 relaxations with the treatment undone, in our DFT code (154 atoms): 329 s on 16 vCPUs (AMD EPYC).", "HSE06 single points in our DFT code, from r²SCAN+rVV10's states (154 atoms): 37 s on one H100.", "basin hopping on the learned potentials PET-MAD-XS and PET-MAD-S (1.6), 2 runs (153 atoms): 3,064 to 3,186 s each on 16 vCPUs (AMD EPYC).", "r²SCAN+rVV10 relaxations of a coverage's candidates in our DFT code, with other functionals' single points (153 atoms): 1,033 s on 16 vCPUs (AMD EPYC).", "relaxations with a learned potential, and not DFT (153 atoms): 2 s on one shared H100.", "a look for atoms to remove, on the learned potential PET-MAD-S (1.6): 1 s on 16 vCPUs (AMD EPYC).", "HSE06 single points in our DFT code, from r²SCAN+rVV10's states (153 atoms): 32 s on one H200."]}